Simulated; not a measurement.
{"title": "Later ligand exchange, on hydroxylated α-Al₂O₃(0001), with 15.3 bridging OH per nm²: first Al(OMe)₃ monomer binds at O–H and loses OMe as MeOH; and in this step the grafted group loses OMe as MeOH to another O–H", "sort": "later ligand exchange", "process": "Steps of this sort occur in a precursor's half-cycle of atomic layer deposition. These molecules and this surface are one of many combinations that were calculated for comparison, and need not be a working process.", "equation": "O–H* + O–Al(OMe)₂* → (O)₂Al(OMe)* + MeOH", "notation": "A star marks what is bound to the surface. The atoms before a grafted atom count the surface's hydrogens that its ligands have taken, and it may be bonded to more. OMe is methoxo.", "surface": "hydroxylated α-Al₂O₃(0001), with 15.3 bridging OH per nm², carrying the product of O–H* + Al(OMe)₃ → O–Al(OMe)₂* + MeOH. Its Al atom is bonded to one O and two OH of the face's own", "molecules": ["Al(OMe)₃, trimethoxoaluminium", "MeOH, methanol"], "series": [{"series": "on several surfaces: first Al(OMe)₃ monomer binds at X–H and loses OMe as MeOH; and in this step the grafted group loses OMe as MeOH to another X–H", "what_changes": "the surface", "here": "hydroxylated α-Al₂O₃(0001), with 15.3 bridging OH per nm²"}, {"series": "on hydroxylated α-Al₂O₃(0001), with 15.3 bridging OH per nm²: first AlL₃ binds at O–H and loses L as HL; and in this step the grafted group loses L as HL to another O–H", "what_changes": "the ligand L", "here": "OMe"}, {"series": "on hydroxylated α-Al₂O₃(0001), with 15.3 bridging OH per nm²: Al(OMe)₃ monomer loses one OMe after another, the first as it arrives from the gas", "what_changes": "the number of ligands already lost", "here": 1}], "method": {"slab": "The slab was cut from the bulk crystal, with 4 Al–O₃–Al layers, of which the lowest is held. Each outer Al was replaced by three H. Its back is bare and relaxed. The cell has r²SCAN+rVV10's own lattice constants. For this record DFT relaxed all but the 35 held atoms of the slab's 164 (Al₅₀C₂H₂₆O₈₆), in a periodic cell of 12.58 by 12.58 Å at 120° (1.37 nm²) that is 22.5 Å high. Any DFT that went into making the slab beforehand, as for its lattice constants, was done in our DFT code, another plane-wave PAW code.", "dft": "Plane-wave PAW DFT in VASP 6.6.1, with a cutoff of 500 eV, the Γ point alone, Gaussian smearing of 0.01 eV and a dipole correction. Each gas is one molecule in a box, at the same cutoff. The PAW datasets are VASP's Al, C_GW_new, H_GW and O_GW_new, whose projectors are applied in real space on slabs. Structures were converged on r²SCAN+rVV10's own forces, to 0.03 eV/Å unless a doubt says otherwise, by our optimiser, in which a learned potential only chooses the next point. Each energy is then a single point from a fresh start, with its total moment held at a whole number. Where a closed shell on a slab had orbitals that polarise easily, or a narrow gap, a start with opposed moments was tried too, and a triplet if that won, if the gap was narrow or, in r²SCAN+rVV10, if one atom had filled and empty levels close together. A molecule with a small gap was tried at other total moments. Other methods began from r²SCAN+rVV10's moments, and on a slab kept an open shell's total. The lowest state is given, and that search can miss a lower one. The values in HSE06-D3(BJ), rev-vdW-DF2 and RPBE are such single points on r²SCAN+rVV10's structures, and not those methods' own minima or saddles. RPBE has no dispersion term, so can put a state that dispersion binds, as it does a large adsorbed molecule, far too high. Short launches in RPBE start each run, seed its spins, and print the charges of r²SCAN+rVV10's orbitals, which they then hold still. Their energies and forces, of which VASP can warn, aren't used.", "search": "Paths were searched with the potential PET-MAD (PET-MAD-S 1.6, learned from r²SCAN without spin), with D3(BJ) added. From 18 choices of reacting atoms it relaxed 224 poses with the bonds half made, tried to climb from 32 of them to saddles, and drove the bonds from 20 other starts, and found 45 paths, repeats included. The choices were of these sorts: at an OH bonded to three Al, with that group's own hydrogen; at an OH bonded to two Al, with that group's own hydrogen; at an OH bonded to three Al, with the proton of a neighbour, an OH bonded to two Al; at an OH bonded to two Al, with the proton of a neighbour, an OH bonded to two Al; at an OH bonded to three Al, with the proton of a neighbour, an OH bonded to three Al. A second learned potential made 181 further searches for saddles. The path that is given began as the second potential's proposal. 7 of the lowest paths were then tried in DFT. The record gives one that runs downhill from the gas if there is one, and otherwise the lowest, preferring those without side reactions. Each saddle has a negative curvature in DFT, and was followed down on both sides. A lower path, or another reaction altogether, may exist.", "zero_point_terms": "They are harmonic, from the vibrations of 14 atoms at and around the reacting bonds, with all the others held. Each is for r²SCAN+rVV10's own states, and needn't suit a method whose value is between others. DFT's are from central differences of 0.03 Å, which soften the turning of an X–H, so that a free H₂'s or HF's reads up to about 200i cm⁻¹. "}, "known_errors": ["This sort of step missed our check against measurements. Against 4 measured apparent activation energies, of silanes with silica's OH and of water with Al–CH₃, with zero-point terms added, r²SCAN+rVV10 was off by 0.27 eV on average (31% of their mean size), and too low in 2. On the same structures the error was 0.26 eV (30%) in HSE06-D3(BJ), 0.28 eV (33%) in rev-vdW-DF2, 0.48 eV (56%) in RPBE. Of 5 differences over 0.3 eV between those cases, r²SCAN+rVV10 had the right sign in 3, and was off by 0.45 eV (55%) on average. One reference was measured in supercritical CO₂, and one is our slope through two measured rates. No barrier of a metal precursor, or on a nitride, was checked. As a rough test of energies, one molecule's ligand exchanges in r²SCAN+rVV10 released this share of a whole cycle's measured heat, which includes the film's condensation: 72% for Al₂O₃. These checks, and any counts of repeated searches, are from calculations in our DFT code, another code. On our DFT code's structures for 81 cases, VASP's barriers and energies differed from that code's by a mean 0.016 eV in r²SCAN+rVV10 (1.4% of their mean size), by 0.009 eV or less in HSE06-D3(BJ) and RPBE (under 1%), and by 0.031 eV in rev-vdW-DF2 (3%). In the 38 quickest of 64 cases that were repeated whole, r²SCAN+rVV10's values differed by a median 0.013 eV (1%). But three of those searches ended with another path or site, and had values up to fourfold, or 1.5 eV, apart.", "In 97 random steps of this kind, searched with one potential, a second search with twice the tries found a path more than 0.1 eV lower, or one with no barrier, in 16, where barriers averaged 0.9 eV. Three slower ones hadn't ended, and neither search can find a mechanism that wasn't among its routes.", "In our DFT code, a finer k-mesh moved barriers and reaction energies by under 0.01 eV on average (under 1%), and by 0.17 eV at most.", "Energies are electronic ones, extrapolated to no smearing, with no zero-point, thermal or entropy terms and no spin–orbit coupling. They hold for this slab and coverage, and the slab's size wasn't varied for this case."], "reacting_bonds": {"site_and_mechanism": "at an OH bonded to three Al, with the proton of a neighbour, an OH bonded to three Al", "bonds_to_form": ["H144–O161"], "bonds_to_break": ["O124–H144"], "bonds_free_to_break_or_stay": ["Al154–O161"]}, "outcome": "One saddle was found on the path. The path's largest rise is from the path's end to the products apart.", "values": [{"quantity": "barrier", "definition": "The energy of the saddle less that of the surface before the step.", "eV": {"r²SCAN+rVV10": 0.37, "HSE06-D3(BJ)": 0.38, "rev-vdW-DF2": 0.34, "RPBE": 0.37}, "agreement": "The slab's 3 methods with dispersion span 0.04 eV, or 11% of r²SCAN+rVV10's value.", "zero_point_term_to_add_eV": {"r²SCAN+rVV10": -0.1}}, {"quantity": "reverse barrier", "definition": "The energy of the saddle less that of the path's end.", "eV": {"r²SCAN+rVV10": 0.48, "HSE06-D3(BJ)": 0.59, "rev-vdW-DF2": 0.47, "RPBE": 0.68}, "agreement": "The slab's 3 methods with dispersion span 0.12 eV, or 25% of r²SCAN+rVV10's value.", "zero_point_term_to_add_eV": {"r²SCAN+rVV10": -0.11}}, {"quantity": "largest rise", "definition": "Each method's own largest rise from one state to a later one, between the reactants and the products, among the states that it calculated. In r²SCAN+rVV10 it's from the path's end to the products apart.", "eV": {"r²SCAN+rVV10": 0.75, "HSE06-D3(BJ)": 0.72, "rev-vdW-DF2": 0.7, "RPBE": 0.37}, "agreement": "The slab's 3 methods with dispersion span 0.05 eV, or 7% of r²SCAN+rVV10's value.", "zero_point_term_to_add_eV": {"r²SCAN+rVV10": -0.06}}, {"quantity": "reaction energy", "definition": "The energy of the products apart less that of the surface before the step. It's negative where the step releases energy. The surface after was relaxed from this path's end, and may not be in its lowest form.", "eV": {"r²SCAN+rVV10": 0.64, "HSE06-D3(BJ)": 0.51, "rev-vdW-DF2": 0.57, "RPBE": -0.12}, "agreement": "The slab's 3 methods with dispersion agree on the sign, and span 0.13 eV, or 20% of r²SCAN+rVV10's value. RPBE, without dispersion, has the opposite sign to r²SCAN+rVV10.", "zero_point_term_to_add_eV": {"r²SCAN+rVV10": -0.05}}, {"quantity": "reaction energy before anything leaves", "definition": "The energy of the path's end less that of the surface before the step.", "eV": {"r²SCAN+rVV10": -0.11, "HSE06-D3(BJ)": -0.21, "rev-vdW-DF2": -0.13, "RPBE": -0.31}, "agreement": "The slab's 3 methods with dispersion agree on the sign, and span 0.10 eV, or 91% of r²SCAN+rVV10's value. RPBE, without dispersion, has the same sign as r²SCAN+rVV10.", "zero_point_term_to_add_eV": {"r²SCAN+rVV10": 0.01}}, {"quantity": "desorption energy of what leaves", "definition": "The energy of the products apart less that of the path's end. It includes the surface's relaxation afterwards, and no barrier to it was searched for.", "eV": {"r²SCAN+rVV10": 0.75, "HSE06-D3(BJ)": 0.72, "rev-vdW-DF2": 0.7, "RPBE": 0.19}, "agreement": "The slab's 3 methods with dispersion agree on the sign, and span 0.05 eV, or 7% of r²SCAN+rVV10's value. RPBE, without dispersion, has the same sign as r²SCAN+rVV10.", "zero_point_term_to_add_eV": {"r²SCAN+rVV10": -0.06}}], "rate_constants": {"about": "log₁₀ of rates in s⁻¹ over one saddle at one site, by harmonic transition-state theory. Each takes its method's energies, and r²SCAN+rVV10's quantum vibrations of the atoms that the zero-point terms cover, with those under 50 cm⁻¹ raised to that. The spread is that of the methods with dispersion. It isn't the whole error, since tunnelling, other paths, anharmonic motion and the other atoms' entropy are left out. None is given where a barrier is too low for the theory, or from a molecule that the method binds by under 3kT. They haven't been checked against measurements, and aren't rates of growth or etching.", "tables": [{"of": "From the surface before the step over the saddle. The products lie above this saddle, so the whole step can be far slower.", "rates": [{"celsius": 100, "log10_per_second": {"r²SCAN+rVV10": 9.2, "HSE06-D3(BJ)": 9.1, "rev-vdW-DF2": 9.7, "RPBE": 9.3}, "spread_in_decades": 0.6}, {"celsius": 200, "log10_per_second": {"r²SCAN+rVV10": 10.1, "HSE06-D3(BJ)": 10.0, "rev-vdW-DF2": 10.4, "RPBE": 10.1}, "spread_in_decades": 0.4}, {"celsius": 300, "log10_per_second": {"r²SCAN+rVV10": 10.6, "HSE06-D3(BJ)": 10.5, "rev-vdW-DF2": 10.9, "RPBE": 10.7}, "spread_in_decades": 0.4}, {"celsius": 400, "log10_per_second": {"r²SCAN+rVV10": 11.0, "HSE06-D3(BJ)": 10.9, "rev-vdW-DF2": 11.2, "RPBE": 11.0}, "spread_in_decades": 0.3}]}, {"of": "Backwards from the path's end over the saddle. The molecule can desorb instead, so this doesn't rank gases by how readily they react.", "rates": [{"celsius": 100, "log10_per_second": {"r²SCAN+rVV10": 7.2, "HSE06-D3(BJ)": 5.7, "rev-vdW-DF2": 7.4, "RPBE": 4.5}, "spread_in_decades": 1.7}, {"celsius": 200, "log10_per_second": {"r²SCAN+rVV10": 8.3, "HSE06-D3(BJ)": 7.1, "rev-vdW-DF2": 8.4, "RPBE": 6.2}, "spread_in_decades": 1.3}, {"celsius": 300, "log10_per_second": {"r²SCAN+rVV10": 9.0, "HSE06-D3(BJ)": 8.1, "rev-vdW-DF2": 9.1, "RPBE": null}, "spread_in_decades": 1.0}, {"celsius": 400, "log10_per_second": {"r²SCAN+rVV10": 9.5, "HSE06-D3(BJ)": 8.7, "rev-vdW-DF2": 9.6, "RPBE": null}, "spread_in_decades": 0.9}]}]}, "notes": ["A separate search over sites and conformers found no product of this equation alone that lies more than 0.05 eV below this path's.", "HSE06-D3(BJ)'s exact exchange is on VASP's coarser grid (PRECFOCK = Fast). "], "states": {"about": "All of these are r²SCAN+rVV10's, unless a key names another method. An atom's number is its place in the cell, and a bonded neighbour is any atom within about 1.3 times the sum of the covalent radii, which at a saddle can be a mere contact. Energies count from the surface before the step, with any arriving gas far away. An imaginary wavenumber is from DFT's curvature along a direction that the optimiser's model gave, so its size is roughly a lower limit. Stiff vibrations are the harmonic ones above 1300 cm⁻¹, of the atoms around the reacting bonds alone. A slab's gap and edges are those of the whole thin slab at its k-points, surface states and underside included, so they aren't the material's own. Where a molecule has no bound empty level, its LUMO is a state of its box. The dipole is the whole cell's, and is positive where its positive end is on top. Bader's charges are from VASP's smooth valence density, in basins that critic2 found, and in tests lay up to 0.23 e from those of our DFT code (about 6% of Si's, and 10% of H's). ", "in_order": [{"state": "the surface before the step", "is": "a minimum", "energy_eV": 0.0, "lengths_Å": {"H144–O161": 1.9, "O124–H144": 0.98, "Al154–O161": 1.79}, "stiff_vibrations_per_cm": [1466, 1490, 1491, 2956, 3007, 3029, 3575, 3604], "bonded_neighbours_Å": {"O124": "H144 0.98, Al110 1.89, Al103 1.99, Al154 2.06", "H144": "O124 0.98", "Al154": "O128 1.74, O161 1.79, O156 1.82, O116 1.91, O124 2.06", "O161": "C160 1.40, Al154 1.79"}, "bader_charges_e": {"O124": -1.53, "H144": 0.67, "Al154": 2.5, "O161": -1.36}, "gap_eV": {"r²SCAN+rVV10": 4.89, "HSE06-D3(BJ)": 5.64}, "band_edges_from_the_vacuum_eV": {"r²SCAN+rVV10": {"highest_filled": -5.73, "lowest_empty": -0.84}, "HSE06-D3(BJ)": {"highest_filled": -6.54, "lowest_empty": -0.9}}, "dipole_e_Å": 0.43}, {"state": "the path's start", "is": "a minimum", "energy_eV": 0.0, "lengths_Å": {"H144–O161": 1.9, "O124–H144": 0.98, "Al154–O161": 1.79}}, {"state": "the saddle", "is": "a saddle", "energy_eV": 0.37, "lengths_Å": {"H144–O161": 1.16, "O124–H144": 1.27, "Al154–O161": 1.95}, "angles_deg": {"O124–H144–O161": 138, "Al154–O161–H144": 75}, "imaginary_wavenumber_per_cm": 618, "bonded_neighbours_Å": {"O124": "Al110 1.85, Al154 1.91, Al103 1.93", "H144": "O161 1.16, Al154 1.98", "Al154": "O128 1.74, O156 1.81, O116 1.88, O124 1.91, O161 1.95, H144 1.98", "O161": "H144 1.16, C160 1.42, Al154 1.95"}, "bader_charges_e": {"O124": -1.57, "H144": 0.63, "Al154": 2.5, "O161": -1.31}, "gap_eV": {"r²SCAN+rVV10": 4.99, "HSE06-D3(BJ)": 5.65}, "dipole_e_Å": 0.68}, {"state": "the path's end", "is": "a minimum", "energy_eV": -0.11, "lengths_Å": {"H144–O161": 0.99, "O124–H144": 3.1, "Al154–O161": 4.17}, "bonded_neighbours_Å": {"O124": "Al154 1.72, Al110 1.80, Al103 1.88", "H144": "O161 0.99", "Al154": "O124 1.72, O156 1.73, O128 1.73, O116 1.86", "O161": "H144 0.99, C160 1.42"}, "bader_charges_e": {"O124": -1.65, "H144": 0.67, "Al154": 2.48, "O161": -1.25}, "gap_eV": {"r²SCAN+rVV10": 4.98, "HSE06-D3(BJ)": 5.77}, "dipole_e_Å": 0.43}, {"state": "the surface after the step", "is": "a minimum", "stiff_vibrations_per_cm": [3685], "bonded_neighbours_Å": {"O124": "Al154 1.72, Al110 1.80, Al103 1.89", "Al154": "O124 1.72, O156 1.73, O128 1.74, O116 1.84"}, "bader_charges_e": {"O124": -1.65, "Al154": 2.48}, "gap_eV": {"r²SCAN+rVV10": 4.95, "HSE06-D3(BJ)": 5.74}, "band_edges_from_the_vacuum_eV": {"r²SCAN+rVV10": {"highest_filled": -5.8, "lowest_empty": -0.84}, "HSE06-D3(BJ)": {"highest_filled": -6.62, "lowest_empty": -0.88}}, "dipole_e_Å": 0.53}, {"state": "the leaving gas", "is": "a molecule of CH₄O", "lengths_Å": {"H144–O161": 0.96}, "stiff_vibrations_per_cm": [1367, 1467, 1488, 1501, 2984, 3039, 3111, 3797], "bonded_neighbours_Å": {"H144": "O161 0.96", "O161": "H144 0.96, C160 1.42"}, "bader_charges_e": {"H144": 0.6, "O161": -1.15}, "homo_lumo_gap_eV": {"r²SCAN+rVV10": 6.37, "HSE06-D3(BJ)": 7.05}}]}, "structures": {"about": "Positions in Å of the reacting groups and the atoms that hold them, with the vacuum along +z. The slab is periodic in its plane, so two bonded atoms may be printed a cell apart. The minima and saddles are r²SCAN+rVV10's.", "the path's start": "Al103 5.41 8.31 11.37; Al110 2.66 7.78 11.69; O116 6.02 5.23 12.75; O124 4.23 7.28 12.61; O128 3.19 4.66 12.58; H144 4.16 7.75 13.46; Al154 4.33 5.48 13.60; O156 4.95 4.19 14.72; C160 3.57 6.48 16.21; O161 3.56 6.55 14.81; H162 3.49 7.49 16.64; H163 4.49 6.02 16.59; H164 2.72 5.89 16.60", "the saddle": "Al103 5.38 8.29 11.41; Al110 2.69 7.78 11.70; O116 6.05 5.21 12.69; O124 4.23 7.28 12.59; O128 3.17 4.68 12.60; H144 3.90 7.48 13.81; Al154 4.38 5.59 13.45; O156 4.95 4.47 14.75; C160 4.25 7.25 15.95; O161 3.63 6.85 14.73; H162 5.25 7.65 15.77; H163 4.33 6.39 16.62; H164 3.63 8.02 16.43", "the path's end": "Al103 5.37 8.29 11.43; Al110 2.71 7.79 11.70; O116 6.04 5.19 12.70; O124 4.22 7.35 12.58; O128 3.20 4.68 12.59; H144 1.88 8.73 14.09; Al154 4.36 5.77 13.26; O156 4.51 5.59 14.97; C160 2.41 8.53 15.97; O161 1.49 8.32 14.90; H162 3.37 8.04 15.78; H163 1.97 8.11 16.88; H164 2.58 9.61 16.14"}, "run_times": ["search for the lowest product with the learned potential PET-MAD and D3(BJ), 2 runs (164 to 170 atoms): 402 to 918 s each on 16 vCPUs (AMD EPYC, Intel Xeon).", "first guesses at the step's saddles with the learned potential PET-MAD and D3(BJ), 2 runs (164 to 170 atoms): 634 to 1,152 s each on 16 vCPUs (AMD EPYC).", "relaxations with a learned potential, and not DFT, 2 runs (158 to 164 atoms): 12 to 60 s each on one shared H100.", "checks of the proposed structures with the learned potential PET-MAD and D3(BJ), 3 runs (164 to 170 atoms): 89 to 151 s each on 8 vCPUs (AMD EPYC, Intel Xeon).", "r²SCAN+rVV10 relaxation in VASP, with the learned potential PET-MAD choosing the steps (154 atoms): 700 s on 16 vCPUs (AMD EPYC).", "r²SCAN+rVV10 single point in VASP, after a rough start in RPBE, 14 runs (154 to 164 atoms): 302 to 766 s each on 32 vCPUs (AMD EPYC, Intel Xeon).", "r²SCAN+rVV10 relaxation of a molecule in VASP, with the learned potential PET-MAD choosing the steps, 4 runs (6 to 16 atoms): 65 to 5,180 s each on 8 vCPUs (Intel Xeon).", "r²SCAN+rVV10 single point of a molecule in VASP, after a rough start in RPBE, 3 runs (6 to 16 atoms): 89 to 217 s each on 8 vCPUs (Intel Xeon).", "r²SCAN+rVV10 relaxation in VASP, with the learned potential PET-MAD choosing the steps, 10 runs (158 to 164 atoms): 280 to 1,195 s each on 32 vCPUs (AMD EPYC, Intel Xeon).", "search for the step's paths with the learned potential PET-MAD and D3(BJ) (164 atoms): 4,853 s on 16 vCPUs (Intel Xeon).", "searches for saddles and their ends with a learned potential, and not DFT, 3 runs (164 atoms): 25 to 341 s each on one shared H100.", "turning groups about their bonds, with no energies: 4 s on 4 vCPUs (AMD EPYC).", "r²SCAN+rVV10 search for saddles and their ends in VASP, with the learned potential PET-MAD choosing the steps (164 atoms): 7,121 s on 32 vCPUs (AMD EPYC).", "rev-vdW-DF2 single point of a molecule in VASP, after a rough start in RPBE (6 atoms): 42 s on 8 vCPUs (AMD EPYC).", "RPBE single point of a molecule in VASP, after a rough start in RPBE (6 atoms): 21 s on 8 vCPUs (AMD EPYC).", "HSE06-D3(BJ) single point of a molecule in VASP, after a rough start in RPBE (6 atoms): 32 s on 8 vCPUs (AMD EPYC).", "rev-vdW-DF2 single point in VASP, after a rough start in RPBE, 4 runs (158 to 164 atoms): 310 to 341 s each on 16 vCPUs (AMD EPYC).", "RPBE single point in VASP, after a rough start in RPBE, 4 runs (158 to 164 atoms): 225 to 316 s each on 16 vCPUs (AMD EPYC).", "HSE06-D3(BJ) single point in VASP, after a rough start in RPBE, 4 runs (158 to 164 atoms): 509 to 836 s each on 32 vCPUs (AMD EPYC, Intel Xeon).", "r²SCAN+rVV10 force constants by finite differences in VASP, 4 runs (158 to 164 atoms): 3,804 to 7,960 s each on 32 vCPUs (AMD EPYC, Intel Xeon).", "r²SCAN+rVV10 force constants by finite differences in VASP (6 atoms): 964 s on 8 vCPUs (AMD EPYC)."]}